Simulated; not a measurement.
{"formula": "V3Al2", "space_group": "C2/c", "property": "relaxed structure and formation energy", "method": {"name": "r²SCAN", "program": "dft", "known_error": "On alloys and other crystals with few anions or none in our tests, it missed measured formation enthalpies by 0.05 eV per atom and volumes by 1.5% on average. Its competing phases and elements may have used any of our builds. Put on one zero, their energies agreed within 0.13 meV per atom in nine of ten, but about one magnetic run in fifty ended in another state."}, "notes": ["A learned potential took the relaxation's first steps, and DFT finished it. No distortion of lower symmetry was looked for, except any that an order of spins or orbitals brings, so the crystal may be unstable against one.", "In our tests the cohesive energies of 22 transition metals missed by 0.4 eV per atom on average, and a compound carries its elements' errors in proportion.", "The states at the Fermi level are averaged over about 0.1 eV.", "A label such as V1 counts that element's sites, in the structure's order.", "The formation energy is relative to bcc V and fcc Al.", "Our list of phases has no other structure of this formula, so none was compared."], "values": {"formation_energy_eV_per_atom": -0.189, "energy_above_hull_meV_per_atom": 133, "cohesive_energy_eV_per_atom": 4.43, "band_gap_eV": 0.0, "states_at_fermi_level_per_eV_per_atom": 0.78, "unenhanced_sommerfeld_coefficient_mJ_per_K2_per_mol_of_atoms": 1.83, "density_g_per_cm3": 4.92, "volume_Å3_per_atom": 13.95, "magnetic_order": "none", "dimensions_of_bonding": 3, "is_polar": false, "nearest_neighbours_Å": {"V–V": 2.54, "V–Al": 2.59}, "neighbours": {"V1": "6 Al (2 at 2.59, 2 at 2.60 and 2 at 2.82 Å) and 6 V (2 at 2.69, 2 at 2.78 and 2 at 2.80 Å) [anticuboctahedron]", "V2": "6 V at 2.54 to 2.84 Å and 6 Al at 2.61 to 2.85 Å [anticuboctahedron]", "Al": "9 V at 2.59 to 2.85 Å and 3 Al (1 at 2.66 and 2 at 2.80 Å) [anticuboctahedron]"}, "lowest_mixture_of_other_formulas": [{"formula": "VAl", "space_group": "P2_1/m", "share_of_atoms": 0.6, "formation_energy_eV_per_atom": -0.351, "structure_is_from": "OQMD"}, {"formula": "V3Al", "space_group": "Fm-3m", "share_of_atoms": 0.4, "formation_energy_eV_per_atom": -0.278, "structure_is_from": "our own calculations"}], "energy_above_that_mixture_meV_per_atom": 133}, "measured": ["Measured on V0.6Al0.4 (alloy, Im-3m): formation enthalpy -16 kJ/mol, or -0.17 eV/atom.", "Measured on V0.6Al0.4 (alloy, Im-3m): formation enthalpy -16 kJ/mol."], "structure": {"cell": {"a": 9.234, "b": 4.912, "c": 6.616, "beta": 111.62}, "sites": [["V", "4e", 0, 0.1352, 0.25], ["V", "8f", 0.0995, 0.3616, 0.9536], ["Al", "8f", 0.1967, 0.1585, 0.6485]], "relaxed_in": "r²SCAN", "before_relaxation": {"source": "a calculated one from the Alexandria database", "space_group": "C2/c", "cell": {"a": 9.249, "b": 4.949, "c": 6.655, "beta": 111.22}, "sites": [["V", "4e", 0, 0.1403, 0.25], ["V", "8f", 0.0996, 0.3599, 0.955], ["Al", "8f", 0.1962, 0.1581, 0.6484]]}}, "notes_on_the_results": {"notes": ["The hull is built from a list of measured and predicted phases of these elements, in the same method. Most of those were relaxed by a learned potential and then loosely by DFT, which in a few left the potential's cell as it was. Where a further search of such a phase's structure and magnetic order ended lower and lowers the hull, that result counts.", "No lower state came from starting with parallel or opposed spins."]}, "run_times": {"relaxation_and_ground_state": ["The learned potential PET-OMat, first guess at the structure, which DFT may not use (10 atoms): 8 s on 4 vCPUs (AMD EPYC).", "r²SCAN single point, 2 runs (10 atoms): 12 s (320 k-points, light settings) and 64 s (72 k-points, spin-polarised) on 4 vCPUs.", "r²SCAN single point, 10 runs: from 9 s to 39 s (both of those: 10 atoms, 320 k-points, spin-polarised, light settings) on 16 vCPUs (AMD EPYC), summing to 2.5 min.", "r²SCAN relaxation (10 atoms, 288 k-points, 7 steps): 16 s on 16 vCPUs (AMD EPYC).", "r²SCAN single point with band energies (10 atoms, 320 k-points, bands at 432 k-points): 14 s on 16 vCPUs (AMD EPYC).", "Together these used 54 vCPU-minutes."]}}